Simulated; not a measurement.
{"material": "amorphous Si₆₃C₂₈N₉ at 2.342 g/cm³", "family": "covalent amorphous films", "design": {"base": "Si", "second": "N", "second_percent": 9, "third": "C", "third_percent": 28, "fourth": null, "fourth_percent": 0, "packing": 92}, "nominal_atomic_percent": {"C": 28.0, "N": 9.0, "Si": 63.0}, "method": "One cell of this glass, which learned potentials quenched from the melt and DFT then relaxed. One cell's values scatter about the glass's. Springs hindered gas molecules from forming while it was hot, and where there is Si they also hinder any O from bonding to C or H. The density is an input. So fast a quench leaves far more dangling bonds than a real film has, and the composition may really crystallise or unmix. VASP then calculated the cells in r²SCAN+rVV10 at one k-point, without spin. A cell counts as relaxed if no force is over 0.15 eV/Å. A learned potential proposes how the ions follow a strain or a field, and directions in which it slides are pinned. That can leave one cell's modulus a fifth too high. The moduli are Voigt's averages, an upper bound. Neighbours are counted within 0.4 Å of the sum of their covalent radii but not across four-membered rings, and their means are over the atoms other than hydrogen. The mean bond length averages each kind of bond's median, and leaves out bonds to hydrogen. The formation energy is from the elements' crystals and molecules, whose runs had their own cutoff and k-meshes, with no correction. The electrons' responses are plain r²SCAN's. The spectrum is of independent electrons on a finer mesh, with the empty bands raised by HSE06's shift. The index is at 633 nm, from ε∞ in a finite field, with that spectrum's dispersion. A defect's absorption can pull a cell's index below √ε∞.", "check_against_measurements": {"summary": "Against measurements on deposited films, at their measured densities, this method's mean error, and its root-mean-square error in a change, were: Young's modulus 15% high and 31% (9 cases, and 4 with no value); index 31% high and 76% (10 cases, and 7 with no value); dielectric constant κ 4% low and 23% (13 cases, and 1 with no value). Over amorphous materials of all sorts, they were 1% high and 2% for 50 bond lengths, and 1% high and 13% for 53 coordination numbers. The index did no better than predicting no change. No formation energy or thermal conductivity was compared.", "properties": {"Young's modulus": {"bar": "missed, with an error in a change of 31%, against a bar of 22% and 143% for predicting no change", "least_change_taken_as_resolved": "37%"}, "dielectric constant κ": {"bar": "missed, with an error in a change of 23%, against a bar of 15% and 40% for predicting no change", "least_change_taken_as_resolved": "27%"}, "mean bond length": {"bar": "missed, with an error in a change of 2.7% among films, against a bar of 2% and 22% for predicting no change", "least_change_taken_as_resolved": "4%"}, "mean coordination number": {"bar": "missed, with an error in a change of 13% (15% among films), against a bar of 10% and 69% for predicting no change", "least_change_taken_as_resolved": "17%"}}, "failed": {"refractive index": "an error in a change of 76%, against a bar of 3.5% and 18% for predicting no change"}}, "atoms_in_the_cell": {"C": 28, "N": 8, "Si": 62}, "density_g_per_cm3": 2.342, "youngs_modulus_gpa": 144.789, "mean_coordination": 3.735, "mean_bond_length_angstrom": 2.026, "formation_energy_ev_per_atom": 0.145, "pressure_gpa": -6.212, "static_dielectric_constant": 13.074, "refractive_index": 3.221, "bulk_modulus_gpa": 72.537, "shear_modulus_gpa": 62.017, "electronic_dielectric_constant": 9.596, "hse06_gap_between_levels_at_gamma_ev": 1.283, "failures": [], "structure_from_the_learned_potential": {"cubic_cell_side_angstrom": 11.579, "positions_angstrom": {"C": [[2.927, 8.773, 2.247], [4.706, 8.065, 4.662], [3.35, 10.852, 4.585], [10.525, 11.087, 0.976], [0.139, 7.109, 2.146], [6.587, 10.469, 4.69], [9.704, 10.019, 5.767], [9.664, 1.539, 7.532], [0.375, 9.84, 3.748], [0.928, 2.678, 7.889], [2.076, 2.117, 4.792], [10.949, 1.354, 5.206], [5.638, 4.945, 2.519], [5.061, 1.865, 3.605], [8.005, 6.351, 7.727], [0.933, 11.335, 6.615], [10.432, 6.993, 4.79], [9.174, 8.313, 0.271], [1.892, 7.103, 4.725], [0.326, 4.435, 4.239], [8.609, 6.114, 2.226], [9.279, 8.836, 2.889], [8.815, 4.766, 5.178], [2.003, 11.331, 1.493], [7.685, 7.653, 4.875], [2.736, 2.721, 1.587], [3.314, 1.497, 7.155], [6.287, 8.404, 2.1]], "N": [[10.037, 3.53, 9.547], [9.402, 11.485, 3.326], [3.388, 4.482, 3.875], [0.018, 1.847, 2.496], [10.61, 4.795, 7.134], [4.931, 6.074, 10.446], [2.451, 4.703, 6.43], [0.185, 5.228, 9.914]], "Si": [[11.382, 4.084, 8.545], [2.176, 8.028, 6.565], [0.322, 7.767, 3.918], [11.311, 10.956, 5.218], [8.904, 10.587, 11.576], [6.121, 9.906, 6.62], [11.457, 1.381, 7.023], [3.554, 11.262, 0.277], [1.467, 1.447, 1.702], [5.061, 6.619, 5.867], [8.361, 2.755, 2.151], [1.861, 11.051, 9.89], [2.129, 10.253, 3.112], [6.753, 6.377, 1.722], [3.8, 5.506, 2.386], [5.871, 2.717, 5.206], [1.428, 8.035, 0.982], [6.37, 8.65, 4.005], [5.905, 2.912, 2.081], [10.64, 5.231, 5.432], [3.351, 7.515, 3.532], [9.337, 8.492, 4.778], [8.77, 2.772, 8.63], [2.499, 0.495, 5.757], [0.891, 9.903, 7.84], [6.464, 6.245, 10.924], [3.333, 2.687, 3.523], [1.639, 5.749, 10.778], [8.123, 3.179, 4.561], [9.172, 1.538, 5.724], [6.52, 0.12, 8.156], [2.258, 2.984, 6.569], [5.045, 11.358, 3.737], [8.688, 6.248, 4.12], [3.665, 5.373, 9.59], [4.243, 2.124, 0.437], [0.147, 5.149, 2.393], [8.925, 8.682, 10.08], [9.557, 4.666, 1.421], [8.411, 11.174, 4.812], [4.657, 9.598, 1.779], [1.974, 5.198, 4.831], [2.072, 4.51, 1.174], [3.943, 9.403, 5.74], [0.674, 10.493, 0.346], [8.325, 6.512, 9.487], [7.061, 7.464, 6.647], [3.28, 6.025, 7.315], [10.397, 10.209, 2.664], [10.019, 1.019, 2.132], [5.179, 4.793, 4.435], [4.068, 2.977, 9.699], [0.348, 2.471, 4.165], [5.09, 1.93, 7.559], [9.867, 7.499, 1.754], [9.98, 9.711, 7.782], [10.055, 4.992, 10.524], [7.686, 0.898, 10.188], [7.962, 9.119, 1.54], [8.755, 4.844, 7.098], [2.315, 1.644, 8.804], [8.917, 0.103, 8.39]]}}, "structure_relaxed_by_dft": {"cubic_cell_side_angstrom": 11.579, "positions_angstrom": {"C": [[2.92, 8.762, 2.228], [4.706, 8.059, 4.647], [3.355, 10.844, 4.589], [10.525, 11.138, 0.99], [0.135, 7.105, 2.136], [6.579, 10.484, 4.692], [9.711, 10.009, 5.791], [9.646, 1.551, 7.495], [0.384, 9.827, 3.751], [0.939, 2.68, 7.897], [2.087, 2.117, 4.795], [10.968, 1.341, 5.193], [5.637, 4.946, 2.524], [5.068, 1.866, 3.587], [7.999, 6.336, 7.714], [0.929, 11.34, 6.618], [10.435, 6.998, 4.784], [9.217, 8.425, 0.27], [1.893, 7.094, 4.716], [0.336, 4.438, 4.232], [8.615, 6.133, 2.211], [9.295, 8.853, 2.906], [8.815, 4.783, 5.159], [2.017, 11.343, 1.51], [7.687, 7.662, 4.858], [2.736, 2.729, 1.584], [3.325, 1.469, 7.155], [6.29, 8.406, 2.095]], "N": [[10.018, 3.561, 9.514], [9.426, 11.505, 3.365], [3.392, 4.476, 3.876], [0.011, 1.853, 2.512], [10.62, 4.789, 7.108], [4.901, 5.993, 10.531], [2.448, 4.691, 6.425], [0.169, 5.247, 9.907]], "Si": [[11.382, 4.096, 8.521], [2.17, 8.015, 6.553], [0.319, 7.764, 3.906], [11.307, 10.955, 5.215], [8.915, 10.53, 0.053], [6.11, 9.899, 6.634], [11.448, 1.386, 7.019], [3.565, 11.265, 0.287], [1.471, 1.452, 1.752], [5.052, 6.626, 5.866], [8.356, 2.769, 2.154], [1.875, 11.024, 9.902], [2.133, 10.242, 3.12], [6.757, 6.39, 1.731], [3.801, 5.497, 2.39], [5.875, 2.716, 5.204], [1.426, 8.027, 0.979], [6.371, 8.659, 4.006], [5.917, 2.906, 2.07], [10.643, 5.236, 5.415], [3.351, 7.511, 3.524], [9.342, 8.496, 4.792], [8.75, 2.795, 8.58], [2.494, 0.487, 5.747], [0.888, 9.884, 7.816], [6.446, 6.224, 10.953], [3.335, 2.68, 3.529], [1.621, 5.771, 10.756], [8.141, 3.182, 4.557], [9.185, 1.533, 5.691], [6.516, 0.059, 8.22], [2.267, 2.973, 6.569], [5.047, 11.37, 3.743], [8.697, 6.266, 4.104], [3.656, 5.35, 9.602], [4.251, 2.125, 0.432], [0.15, 5.145, 2.39], [8.861, 8.644, 10.067], [9.553, 4.68, 1.402], [8.403, 11.165, 4.831], [4.658, 9.604, 1.781], [1.968, 5.19, 4.827], [2.077, 4.524, 1.16], [3.94, 9.389, 5.742], [0.666, 10.522, 0.368], [8.261, 6.493, 9.476], [7.061, 7.436, 6.626], [3.275, 6.019, 7.308], [10.405, 10.228, 2.678], [10.004, 1.039, 2.15], [5.183, 4.788, 4.442], [4.061, 2.959, 9.693], [0.352, 2.485, 4.173], [5.12, 1.877, 7.538], [9.859, 7.532, 1.747], [9.967, 9.681, 7.824], [10.036, 5.01, 10.5], [7.774, 0.927, 10.216], [7.958, 9.171, 1.58], [8.767, 4.837, 7.082], [2.307, 1.623, 8.799], [8.9, 0.107, 8.369]]}}, "run_times": ["melt and quenches on learned NEPs in LAMMPS, and an anneal on PET-MAD-S 1.6, 6 runs (98 to 102 atoms): 4,194 to 4,404 s each on 4 vCPUs (AMD EPYC).", "r²SCAN+rVV10 relaxation in VASP, 6 runs (98 to 102 atoms): 348 to 1,273 s each on 16 vCPUs (AMD EPYC).", "r²SCAN response to a field in VASP, 2 runs (98 atoms): 969 to 2,167 s each on 16 vCPUs (AMD EPYC, Intel Xeon).", "r²SCAN+rVV10 force constants in VASP, 2 runs (98 atoms): 649 to 733 s each on 16 vCPUs (AMD EPYC).", "r²SCAN+rVV10 elastic constants in VASP, 6 runs (98 to 102 atoms): 744 to 1,563 s each on 16 vCPUs (AMD EPYC, Intel Xeon).", "HSE06 levels in VASP, 4 runs (98 to 102 atoms): 95 to 789 s each on 16 vCPUs (AMD EPYC, Intel Xeon).", "r²SCAN optical spectrum in VASP, 4 runs (98 to 102 atoms): 480 to 633 s each on 16 vCPUs (AMD EPYC, Intel Xeon).", "r²SCAN response to a field in VASP, with no result, 2 runs: 80 to 107 s each on 16 vCPUs (AMD EPYC)."]}